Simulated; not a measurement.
{"formula": "La2MgVN", "space_group": "P4/mmm", "property": "relaxed structure and formation energy", "method": {"name": "r²SCAN", "program": "dft", "known_error": "On magnetic metals in our tests, it missed measured formation enthalpies by 0.08 eV per atom and volumes by 2% on average. Its competing phases and elements may have used any of our builds. Put on one zero, their energies agreed within 0.13 meV per atom in nine of ten, but about one magnetic run in fifty ended in another state."}, "notes": ["A learned potential took the relaxation's first steps, and DFT finished it. No distortion of lower symmetry was looked for, except any that an order of spins or orbitals brings, so the crystal may be unstable against one.", "The hull is built from a list of measured and predicted phases of these elements, in the same method. Most of those were relaxed by a learned potential and then loosely by DFT, which in a few left the potential's cell as it was.", "In our tests the cohesive energies of 22 transition metals missed by 0.4 eV per atom on average, and a compound carries its elements' errors in proportion.", "The states at the Fermi level are averaged over about 0.1 eV.", "Our list of phases has no other structure of this formula, so none was compared.", "r²SCAN can give a metal moments that are too large, or that the real one lacks, and can choose the wrong order."], "structure": {"cell": {"a": 5.411, "c": 3.892}, "sites": [["La", "2e", 0, 0.5, 0.5], ["Mg", "1a", 0, 0, 0], ["V", "1c", 0.5, 0.5, 0], ["N", "1d", 0.5, 0.5, 0.5]], "relaxed_in": "r²SCAN", "before_relaxation": {"source": "a calculated one from the Alexandria database", "space_group": "P4/mmm", "cell": {"a": 5.392, "c": 3.911}, "sites": [["La", "2e", 0, 0.5, 0.5], ["Mg", "1a", 0, 0, 0], ["V", "1c", 0.5, 0.5, 0], ["N", "1d", 0.5, 0.5, 0.5]]}}, "values": {"formation_energy_eV_per_atom": -0.661, "energy_above_hull_meV_per_atom": 48, "cohesive_energy_eV_per_atom": 4.47, "band_gap_eV": 0.0, "states_at_fermi_level_per_eV_per_atom": 0.5, "unenhanced_sommerfeld_coefficient_mJ_per_K2_per_mol_of_atoms": 1.17, "density_g_per_cm3": 5.35, "volume_Å3_per_atom": 22.79, "magnetic_order": "antiferromagnetic", "kind_of_order_is_decided_in_this_method": true, "net_moment_μB_per_formula_unit": 0.0, "dimensions_of_bonding": 3, "is_polar": false, "nearest_neighbours_Å": {"V–N": 1.95, "La–N": 2.71, "La–Mg": 3.33}, "neighbours": {"La": "2 N at 2.71 Å (180° apart), 4 Mg at 3.33 Å, 4 V at 3.33 Å and 6 La (4 at 3.83 and 2 at 3.89 Å)", "Mg": "8 La at 3.33 Å and 4 V at 3.83 Å", "V": "2 N at 1.95 Å (180° apart), 8 La at 3.33 Å and 4 Mg at 3.83 Å", "N": "2 V at 1.95 Å (180° apart) and 4 La at 2.71 Å [NV₂La₄ octahedron]"}, "shortest_distances_of_other_pairs_Å": {"Mg–Mg": 3.89, "V–V": 3.89}, "lowest_mixture_of_other_formulas": [{"formula": "La3MgN", "space_group": "Pm-3m", "share_of_atoms": 0.6, "formation_energy_eV_per_atom": -0.711, "structure_is_from": "Alexandria"}, {"formula": "V2N", "space_group": "P-31m", "share_of_atoms": 0.22, "formation_energy_eV_per_atom": -1.094, "structure_is_from": "the Materials Project"}, {"formula": "LaMg2", "space_group": "Fd-3m", "share_of_atoms": 0.12, "formation_energy_eV_per_atom": -0.15, "structure_is_from": "the Materials Project"}, {"formula": "V8N", "space_group": "P4_2/mnm", "share_of_atoms": 0.06, "formation_energy_eV_per_atom": -0.387, "structure_is_from": "the Materials Project"}], "energy_above_that_mixture_meV_per_atom": 48}, "notes_on_the_results": {"notes": ["The formation energy is relative to double hcp La, hcp Mg, bcc V and N₂ molecules."]}, "run_times": {"relaxation_and_ground_state": ["The learned potential PET-OMat, first guess at the structure, which DFT may not use (5 atoms): 8 s on 4 vCPUs (Intel Xeon).", "r²SCAN single point, 12 runs: from 8 s (5 atoms, 350 k-points, light settings) to 34 s (5 atoms, 784 k-points, spin-polarised) on 4 vCPUs (Intel Xeon), summing to 3.8 min.", "r²SCAN single point, 3 runs (spin-polarised): from 15 s (20 atoms, 96 k-points, light settings) to 25 s (20 atoms, 5×5×5 k-mesh, light settings) on 16 vCPUs (Intel Xeon), summing to 56 s.", "r²SCAN relaxation (5 atoms, 350 k-points, spin-polarised, 5 steps): 29 s on 4 vCPUs (Intel Xeon).", "r²SCAN relaxation (10 atoms, 160 k-points, spin-polarised, 4 steps): 19 s on 16 vCPUs (Intel Xeon).", "r²SCAN single point with band energies (10 atoms, 400 k-points, bands at 118 k-points, spin-polarised): 11 s on 16 vCPUs (AMD EPYC).", "Together these used 41 vCPU-minutes."]}}